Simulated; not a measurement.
{"formula": "MgAlCrO4", "space_group": "Imma", "property": "lattice thermal conductivity", "of": {"temperature_K": 600}, "method": {"name": "the phonons' Boltzmann equation with three-phonon, four-phonon and isotope scattering but none by spins, and wave-like tunnelling between branches, on forces from r²SCAN+U", "program": "The DFT code, phono3py 4.13 and FourPhonon 1.3, with our own scripts for the force constants", "known_error": "In our test of r²SCAN near 300 K on 44 crystals that are bonded in three dimensions, it lay typically 13% above single crystals' measured values and 50% above polycrystals', and one in ten was off by a factor of 2. None of those was a metal or a magnet, or held hydrogen."}, "notes": ["The conductivity is a mean over directions, for the perfect lattice as it is at 0 K, whether or not that survives to this temperature.", "The force constants were fitted to the forces in 50 randomly displaced supercells, with Born charges found by perturbation theory with PBEsol+U, on the crystal as relaxed in that, with a U of 2.8 eV on Cr.", "The forces are those of the antiferromagnetic state that was calculated, at 0 K. Heat that the spins carry is left out, and so is their scattering of phonons. That scattering would lower the lattice's part, above all where the spins are disordered. In our test at 300 K, MnF₂, MnO and MnTe, and NiO and Fe₂O₃ with a U, came out at 0.7 to 1.4 times their measured conductivities, but Cr₂O₃ at 3.4 times.", "The strongest bonds set the cubic forces' share, which says little of a loosely held atom.", "The carriers' medians are weighted by the heat that each mode carries, and that of the free path needn't be the product of the other two. These medians follow whichever modes still carry the heat, so more scattering can raise them.", "Branches are counted from the lowest at each wavevector.", "The phonons' mesh has 490 wavevectors, and a listed mode's share of the heat is that of all its equivalent wavevectors together. The modes nearest Γ also stand for the longer waves that the mesh misses, so their shares, and those of the lowest frequencies, depend on the mesh.", "Tunnelling between branches is in the conductivity, and is left out of the shares of the heat and of the medians.", "The crystal is taken as perfectly ordered, and any mixing of its elements on one kind of site, as in a solid solution, would usually lower the conductivity, and greatly if their masses differ widely.", "An element's sites are numbered in the order in which the structure lists them.", "The heat capacity and the diffusivity too are the vibrations' alone.", "Wavevectors q are in the reciprocal axes of the conventional cell.", "The remaining notes are on the crystal's structure and ground state.", "In our tests on oxides, the gap in r²SCAN with a U missed measured ones by 0.5 eV on average, and was about as often too wide as too narrow.", "r²SCAN+U can choose the wrong magnetic order, or give one to a crystal that really has none."], "values": {"conductivity_W_per_m_K": 17, "conductivity_by_axis_W_per_m_K": {"a": 16, "b": 18, "c": 18}, "isotopically_pure_conductivity_W_per_m_K": 18, "conductivity_in_100_nm_grains_W_per_m_K": 11, "conductivity_by_axis_within_one_100_nm_grain_W_per_m_K": {"a": 11, "b": 11, "c": 11}, "frequency_below_which_heat_is_carried_in_100_nm_grains_cm-1": {"50%": 139, "90%": 379}, "percent_of_heat_by_the_lowest_three_branches_in_100_nm_grains": 74, "lattice_thermal_diffusivity_mm2_per_s": 4.6, "isochoric_heat_capacity_MJ_per_m3_K": 3.76, "heat_carriers": {"median_free_path_nm": 48, "median_speed_km_per_s": 5.0, "median_lifetime_ps": 9.0, "percent_of_heat_capacity_that_carries_half_the_heat": 0.87}, "frequency_below_which_heat_is_carried_cm-1": {"50%": 108, "90%": 303}, "percent_of_heat_by_frequency_cm-1": {"0 to 50": 13, "50 to 100": 30, "100 to 150": 27, "150 to 200": 14, "200 to 250": 4, "250 to 300": 3, "300 to 350": 2, "350 to 400": 3, "400 to 450": 2, "over 450": 4}, "percent_of_heat_by_branch": {"1": 24, "2": 37, "3": 22, "4": 1, "5": 2, "6": 1, "7 to 42": 13}, "modes_that_carry_the_most_heat": [{"branch": 2, "at": "q = (0, 1/7, 0)", "equivalent_wavevectors": 2, "frequency_cm-1": 46, "speed_km_per_s": 5.6, "lifetime_ps": 65, "percent_of_heat": 2.8}, {"branch": 3, "at": "q = (0, 1/7, 0)", "equivalent_wavevectors": 2, "frequency_cm-1": 73, "speed_km_per_s": 8.7, "lifetime_ps": 26, "percent_of_heat": 2.7}, {"branch": 2, "at": "q = (1/7, 0, 0)", "equivalent_wavevectors": 2, "frequency_cm-1": 47, "speed_km_per_s": 5.6, "lifetime_ps": 60, "percent_of_heat": 2.6}, {"branch": 2, "at": "q = (0, 0, 1/5)", "equivalent_wavevectors": 2, "frequency_cm-1": 46, "speed_km_per_s": 5.6, "lifetime_ps": 59, "percent_of_heat": 2.5}, {"branch": 1, "at": "q = (0, 0, 1/5)", "equivalent_wavevectors": 2, "frequency_cm-1": 45, "speed_km_per_s": 5.5, "lifetime_ps": 60, "percent_of_heat": 2.4}, {"branch": 2, "at": "q = (1/7, 1/7, 1/5)", "equivalent_wavevectors": 8, "frequency_cm-1": 78, "speed_km_per_s": 5.4, "lifetime_ps": 19, "percent_of_heat": 2.2}, {"branch": 3, "at": "q = (1/7, 0, 1/5)", "equivalent_wavevectors": 4, "frequency_cm-1": 108, "speed_km_per_s": 9.0, "lifetime_ps": 12, "percent_of_heat": 2.2}, {"branch": 2, "at": "q = (1/7, 1/7, 0)", "equivalent_wavevectors": 4, "frequency_cm-1": 65, "speed_km_per_s": 5.4, "lifetime_ps": 32, "percent_of_heat": 2.1}], "heat_capacity_weighted_anharmonic_linewidth_percent_of_frequency": 1.4, "cubic_forces_at_classical_thermal_displacements_percent_of_harmonic": 19, "four_phonon_percent_of_heat_carrying_phonons_scattering": 5, "tunnelling_percent_of_conductivity": 4}, "structure": {"cell": {"a": 5.765, "b": 5.825, "c": 8.265}, "sites": [["Mg", "4e", 0, 0.25, 0.6254], ["Al", "4c", 0.25, 0.25, 0.25], ["Cr", "4a", 0, 0, 0], ["O", "8h", 0, 0.0296, 0.2412], ["O", "8i", 0.2331, 0.25, 0.0198]], "relaxed_in": "r²SCAN+U (U = 1 eV on Cr)", "starting_structure": "a calculated one, made by putting other elements into a structure from the Materials Project or the Crystallography Open Database and relaxing it with the learned potential PET-OMat"}, "ground_state": {"method": "r²SCAN+U", "program": "dft", "energy_above_hull_meV_per_atom": 2, "magnetic_order": "antiferromagnetic"}, "notes_on_the_results": {"notes": ["The conductivity would be 6% higher without four-phonon scattering, and unchanged in the relaxation-time approximation.", "Our own correction for the longest sound waves, which phono3py's mesh samples poorly, gives 14% of the conductivity.", "The grains' walls are taken to scatter every phonon. The conductivity in grains includes 0.77 W/(m K) of tunnelling, which was calculated again with the walls' scattering added to the modes' widths. The values by axis within one grain include tunnelling.", "Tunnelling isn't calculated again for the mean values without four-phonon scattering and with one isotope of each element, but is held at 0.76 W/(m K).", "By the fitted force constants, the lowest optical mode at Γ is 224 cm⁻¹, with 65% of its kinetic energy on Cr, 20% on O (17% on O1) and 14% on Al; and the lowest mode of the waves that double the cell, at q = (1/2, 0, 1/2), is 122 cm⁻¹, moving the atoms mostly along b, with 46% of its kinetic energy on Cr and 36% on O (24% on O2 and 12% on O1). A mode can be low because its atoms are heavy, so these shares needn't show which atom is held most loosely.", "A separate calculation of its harmonic spectrum, by frozen waves, found no imaginary mode at its own wavevectors."]}, "run_times": {"this_property": ["Drawing of randomly displaced supercells: 2 s on 4 vCPUs (AMD EPYC).", "r²SCAN+U single point, 54 runs (spin-polarised): from 17 s (84 atoms, 2×2×2 k-mesh) to 75 s (140 atoms, 2×2×2 k-mesh) on 16 vCPUs (AMD EPYC), summing to 33 min.", "PBEsol+U single point (28 atoms, 36 k-points, spin-polarised): 13 s on 4 vCPUs (AMD EPYC).", "PBEsol+U single point (28 atoms, 150 k-points, spin-polarised): 12 s on 16 vCPUs (AMD EPYC).", "PBEsol+U relaxation (28 atoms, 36 k-points, spin-polarised, 5 steps): 10 s on 16 vCPUs (AMD EPYC).", "PBEsol+U single point with band energies, 2 runs (28 atoms, 150 k-points, spin-polarised): 16 s (bands at 26 k-points) and 22 s (bands at 72 k-points) on 16 vCPUs (AMD EPYC).", "PBEsol+U DFPT permittivity and Born charges with their ground state (28 atoms, 36 k-points, further k-points of its own for the field's response, spin-polarised): 35 s on 16 vCPUs (AMD EPYC).", "phono3py and FourPhonon, phonon Boltzmann transport with three-phonon scattering and randomly sampled four-phonon processes, after a fit of force constants to given forces (14 atoms, 490 three-phonon q-points): 3.1 min on 16 vCPUs (AMD EPYC).", "Together these used 10 vCPU-hours."]}}